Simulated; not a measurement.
{"formula": "Na2DyTmTe4", "space_group": "P2/m", "property": "band gap", "method": {"name": "HSE06, without phonons or spin–orbit coupling, but for the values that name the coupling", "program": "our DFT code", "known_error": "In our tests on six semiconductors with 4f electrons in the core, HSE06's gap was narrower than the measured one, mostly an edge of absorption, by 0.35 eV on average and by up to 0.6."}, "notes": ["Real 4f levels can lie within the gap, and absorb light below it.", "Coordinates of k are in the reciprocal axes of the conventional cell.", "The remaining notes are on the crystal's structure and ground state.", "Dy and Tm are calculated as trivalent, with their 4f electrons held in the core, so those moments and levels are left out. Their PAW files are pslibrary's, regenerated with an added f projector that was set by agreement with VASP.", "Tm's empty 4f level may really lie below the conduction band, and narrow the gap.", "The ground state's values with spin–orbit coupling are our DFT code's without it, plus the changes that VASP finds in r²SCAN, since our DFT code can't add it with our PAW files that hold 4f electrons in the core."], "caution": "The crystal's structure or ground state is in some doubt; see the notes after the results.", "values": {"band_gap_eV": 1.79, "gap_type": "direct", "valence_top_at": "Γ", "conduction_bottom_at": "Γ", "least_direct_gap_eV": 1.79, "band_gap_with_spin_orbit_eV": 1.48, "least_direct_gap_with_spin_orbit_eV": 1.48}, "structure": {"cell": {"a": 7.552, "b": 4.366, "c": 7.838, "beta": 108.74}, "sites": [["Na", "1a", 0, 0, 0], ["Na", "1e", 0.5, 0.5, 0], ["Dy", "1f", 0, 0.5, 0.5], ["Tm", "1g", 0.5, 0, 0.5], ["Te", "2m", 0.2473, 0, 0.7344], ["Te", "2n", 0.2584, 0.5, 0.2671]], "relaxed_in": "r²SCAN+rVV10", "starting_structure": "a calculated one from the Alexandria database"}, "ground_state": {"method": "r²SCAN+rVV10", "program": "our DFT code", "energy_above_hull_meV_per_atom": 0, "band_gap_eV": 1.45, "band_gap_with_spin_orbit_eV": 1.15, "magnetic_order_without_4f_moments": "none"}, "notes_on_the_results": {"notes": ["The conduction bands are as low at the zone-boundary point k = (0.5, 0.5, −0.5), to within 0.01 eV.", "The gap with spin–orbit coupling is HSE06's, less the 0.31 eV that the coupling takes from the gap in VASP's r²SCAN on this structure. That is only an estimate, and may be too wide, since VASP's band edges weren't searched for. The least direct gap with it is estimated in the same way. The coupling can't be added in our DFT code, since our PAW files with 4f electrons in the core are only scalar-relativistic.", "The remaining notes are on the crystal's structure and ground state.", "The ground state's band edges weren't searched for again with spin–orbit coupling, so its gap with that may be too wide."]}, "run_times": {"this_property": ["Our DFT code, HSE06 single point with band energies (8 atoms, 54 k-points, bands at 3 k-points): 4.1 min on 16 vCPUs (Intel Xeon)."]}}